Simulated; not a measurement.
{"formula": "SnSbSe4", "space_group": "C2/m", "property": "optical response and colour of a metal", "method": {"name": "r²SCAN+rVV10", "program": "dft", "known_error": "In our tests on 21 metals, its reflectance near 633 nm missed the measured one by 4 percentage points in the median, but by 19 to 28 in copper, TiN and AuAl₂, and in an earlier test by 38 in VN."}, "notes": ["The spectrum is that of independent particles, without local fields or spin–orbit coupling. The free electrons' damping isn't calculated, but taken as 0.1 eV. The transitions between bands are smeared by 0.1 eV, and their lifetimes, which would smooth peaks and dips, are left out.", "A reflectance is a flat surface's at normal incidence, and the colour is that of its mirror reflection in daylight. They and ε are means over polarisations. The film is free-standing and has that mean ε, and the sunlight is AM1.5G. The sphere is far smaller than the wavelength, and a value for a range is a mean over photon energy.", "Local fields would change ε most for light polarised perpendicular to its layers.", "The lowest plasmon is taken as the first energy at which ε₁ rises through zero with an ε₂ under 2, or under 5 if that zero is sharp. The strongest peak of energy loss can lie far higher."], "values": {"unscreened_plasma_energy_of_free_electrons_eV": 2.75, "least_unscreened_plasma_energy_over_polarisations_eV": 1.87, "polarisation_of_plasmon_and_onset": "in the direction in which the crystal conducts best", "lowest_plasmon_eV": 0.83, "interband_onset_eV": 0.95, "width_of_clear_window_above_plasmon_eV": 0.12, "reflectance_percent": {"450 nm": 34, "550 nm": 31, "633 nm": 29, "650 nm": 29}, "permittivity_at_633_nm": {"ε1": 10, "ε2": 3.6}, "interband_ε2": {"0.5 eV": 0.0, "0.75 eV": 0.47, "1 eV": 3.4, "1.25 eV": 11, "1.5 eV": 3.8, "2 eV": 3.8, "3 eV": 8.4, "5 eV": 13}, "colour_CIELAB": {"L*": 62, "a*": 1, "b*": -5, "C*": 5}, "sunlight_absorbed_by_an_opaque_piece_percent": 67, "daylight_through_a_10_nm_film_percent": 55, "width_of_hyperbolic_range_eV": 0.26, "absorption_of_a_small_sphere_in_water_um2_per_um3": {"400 to 700 nm": 4.9, "700 to 1350 nm": 5.4}, "mean_interband_ε2_from_800_to_2500_nm": 4.2}, "structure": {"cell": {"a": 12.561, "b": 3.839, "c": 6.667, "beta": 100.13}, "sites": [["Sn", "2a", 0, 0, 0], ["Sb", "2d", 0, 0.5, 0.5], ["Se", "4i", 0.1317, 0, 0.3703], ["Se", "4i", 0.3706, 0, 0.1173]], "relaxed_in": "r²SCAN+rVV10", "starting_structure": "a calculated one from the Alexandria database"}, "ground_state": {"method": "r²SCAN+rVV10", "program": "dft", "energy_above_hull_meV_per_atom": 31, "magnetic_order": "none"}, "notes_on_the_results": {"notes": ["The free electrons' plasma energy is 2.75 eV (3.1 along b, 3.0 at 5° from c and 1.9 nearly perpendicular to the bc plane). The plasmon is given for light polarised in the direction in which the crystal conducts best. With the transitions between bands, the lowest plasmon lies at 0.83 eV, where that polarisation's ε₁ rises through zero and ε₂, with the free electrons' part, is 1.8.", "Up to 8 eV, the mean ε₂ of the transitions between bands has local peaks of 12 at 1.2 eV and 19 at 4.0 eV. For light polarised in the direction in which the crystal conducts best, the ε₂ of the transitions between bands first reaches 1 at 0.95 eV. It stays under 1 from the plasmon up to 0.95 eV, which is a clear window of 0.12 eV.", "Between 0.5 and 5 eV, a small sphere of it in water absorbs with its most prominent peak at 0.75 eV, where its cross-section for each volume is 17 μm² per μm³ and ε is −3.7 + 2.3i for the polarisation that absorbs most. By 5 eV that cross-section has risen further, to 41. The sphere's plasmon needs ε₁ near −3.5 and a small ε₂.", "From 0.52 eV to 0.78 eV the crystal is hyperbolic: ε₁ is negative for one polarisation and positive for another, and in both larger in size than ε₂. The loss matters least at 0.59 eV, where ε is −15 + 4.7i along b and 5.6 + 1.7i nearly perpendicular to the bc plane. Its lower end is set by the positive ε₁, and just beyond it ε is 1.9 + 2.5i nearly perpendicular to the bc plane. Its upper end is set by the negative ε₁, and just beyond it ε is −1.7 + 2.0i along b."]}, "run_times": {"this_property": ["r²SCAN+rVV10 single point with independent-particle optics (6 atoms, 432 k-points, 91 bands, k·p interpolation between the k-points): 34 s on 16 vCPUs (AMD EPYC)."]}}